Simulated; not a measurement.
{"formula": "C8H11Cl2N3O4", "space_group": "P-1", "property": "relaxed structure and formation energy", "method": {"name": "r²SCAN+rVV10", "program": "dft", "known_error": "On molecular and organic crystals with hydrogen in our tests, none with a Hubbard U, it put 14 formation energies 0.1 eV per atom below their measured enthalpies, and made volumes 5% too small, on average. Its competing phases and elements may have used any of our builds. Put on one zero, their energies agreed within 0.13 meV per atom in nine of ten, but about one magnetic run in fifty ended in another state."}, "notes": ["The hull is built from a list of measured and predicted phases of these elements, in the same method. Most of those were relaxed by a learned potential and then loosely by DFT, which in a few left the potential's cell as it was.", "The formation energy leaves out zero-point energy, which matters with so much hydrogen, and in our tests those of compounds rich in N–H bonds lay 0.06 to 0.19 eV per atom below their measured enthalpies.", "The cohesive energy is relative to free atoms, and not to free molecules.", "An organic compound can lie far above the hull and still keep, since its bonds change only over high barriers.", "The groups are judged by their atoms' distances, and leave out bonds to metals.", "A label such as C1 counts that element's sites, in the structure's order.", "The formation energy is relative to graphite, H₂ molecules, O₂ molecules, N₂ molecules and Cl₂ molecules.", "Our list of phases has no other structure of this formula, so none was compared.", "In a crystal of molecules, the gap in r²SCAN+rVV10 was typically 35 to 45% narrower than by G₀W₀ in our tests."], "values": {"formation_energy_eV_per_atom": -0.408, "energy_above_hull_meV_per_atom": 266, "cohesive_energy_eV_per_atom": 4.54, "band_gap_eV": 3.87, "gap_is_direct": false, "least_direct_gap_eV": 3.89, "density_g_per_cm3": 1.65, "volume_Å3_per_atom": 10.2, "magnetic_order": "none", "covalent_groups_of_non_metals_per_formula_unit": {"C6H10N3O2": 1, "C2HCl2O2": 1}, "dimensions_of_bonding": 0, "is_polar": false, "nearest_neighbours_Å": {"H–N": 1.02, "C–H": 1.08, "C–O": 1.25, "C–N": 1.32, "C–Cl": 1.78}, "neighbours": {"C1 and C4": "1 O at 1.32 to 1.33 Å, 1 N at 1.32 to 1.36 Å and 1 C at 1.37 to 1.41 Å", "C2": "3 N (1 at 1.32, 1 at 1.33 and 1 at 1.36 Å)", "C3 and C7": "3 H at 1.08 to 1.09 Å and 1 O at 1.44 Å", "C5": "1 H at 1.08 Å and 2 C at 1.37 and 1.41 Å (C–C–C 115°)", "C6": "1 H at 1.09 Å, 1 C at 1.54 Å and 2 Cl at 1.78 and 1.80 Å", "C8": "2 O at 1.25 Å (128° apart) and 1 C at 1.54 Å", "H1, H2, H4, H5, H7, H8, H9 and H11": "1 C at 1.08 to 1.09 Å", "H3": "1 N at 1.06 Å, facing 1 O at 1.63 Å (N–H···O 173°)", "H6 and H10": "1 N at 1.02 to 1.03 Å, facing 1 O at 1.79 to 1.87 Å (N–H···O 149 to 172°)", "O1 and O2": "2 C at 1.32 to 1.44 Å (117° apart)", "O3 and O4": "1 C at 1.25 Å", "N1": "2 C at 1.32 and 1.33 Å (117° apart)", "N2": "1 H at 1.06 Å and 2 C at 1.36 Å (C–N–C 120°)", "N3": "2 H at 1.02 and 1.03 Å (120° apart) and 1 C at 1.32 Å", "Cl1 and Cl2": "1 C at 1.78 to 1.80 Å"}, "lowest_mixture_of_other_formulas": [{"formula": "NH4Cl", "space_group": "P-43m", "share_of_atoms": 0.429, "formation_energy_eV_per_atom": -0.706, "structure_is_from": "the Materials Project"}, {"formula": "C", "share_of_atoms": 0.214}, {"formula": "NH4HCO3", "space_group": "Pccn", "share_of_atoms": 0.179, "formation_energy_eV_per_atom": -0.965, "structure_is_from": "the Materials Project"}, {"formula": "CO2", "space_group": "Pa-3", "share_of_atoms": 0.107, "formation_energy_eV_per_atom": -1.384, "structure_is_from": "the Materials Project"}, {"formula": "C3H3O3N3", "space_group": "C2/c", "share_of_atoms": 0.071, "formation_energy_eV_per_atom": -0.711, "structure_is_from": "the Materials Project"}], "energy_above_that_mixture_meV_per_atom": 266}, "structure": {"cell": {"a": 6.636, "b": 8.526, "c": 10.945, "alpha": 67.42, "beta": 87.95, "gamma": 87.43}, "sites": [["C", "2i", 0.0148, -0.0063, 0.1818], ["C", "2i", 0.1229, 0.7444, 0.9636], ["C", "2i", 0.1225, 0.7253, 0.334], ["C", "2i", 0.1931, 0.1738, 0.9954], ["C", "2i", 0.1898, 0.0203, 0.1071], ["C", "2i", 0.2848, 0.1922, 0.4092], ["C", "2i", 0.3657, 0.3576, 0.8056], ["C", "2i", 0.4172, 0.1964, 0.2892], ["H", "2i", 0.0598, 0.6318, 0.424], ["H", "2i", 0.145, 0.6711, 0.2588], ["H", "2i", 0.2691, 0.9075, 0.7906], ["H", "2i", 0.2629, 0.7708, 0.3556], ["H", "2i", 0.2598, 0.3548, 0.7328], ["H", "2i", 0.2679, 0.5229, 0.0732], ["H", "2i", 0.3303, 0.4659, 0.8327], ["H", "2i", 0.3189, 0.9334, 0.1304], ["H", "2i", 0.2938, 0.0698, 0.4915], ["H", "2i", 0.4068, 0.6596, 0.9353], ["H", "2i", 0.5192, 0.3629, 0.7673], ["O", "2i", 0.0272, 0.1386, 0.7091], ["O", "2i", 0.3598, 0.2012, 0.9208], ["O", "2i", 0.3866, 0.3138, 0.1798], ["O", "2i", 0.4505, 0.921, 0.6836], ["N", "2i", 0.0433, 0.2886, 0.9596], ["N", "2i", 0.1405, 0.8901, 0.8543], ["N", "2i", 0.2784, 0.6351, 0.9941], ["Cl", "2i", 0.0272, 0.2447, 0.3671], ["Cl", "2i", 0.3866, 0.341, 0.4691]], "relaxed_in": "r²SCAN+rVV10", "before_relaxation": {"source": "a measured one from the Crystallography Open Database", "space_group": "P-1", "cell": {"a": 6.85, "b": 8.667, "c": 11.255, "alpha": 67.48, "beta": 87.32, "gamma": 85.97}, "sites": [["C", "2i", 0.0248, 0.0073, 0.1779], ["C", "2i", 0.121, 0.7402, 0.965], ["C", "2i", 0.1408, 0.7493, 0.3325], ["C", "2i", 0.1855, 0.178, 0.991], ["C", "2i", 0.1887, 0.0305, 0.1026], ["C", "2i", 0.3068, 0.2005, 0.4032], ["C", "2i", 0.3456, 0.3491, 0.8002], ["C", "2i", 0.4384, 0.2065, 0.287], ["H", "2i", 0.0956, 0.6614, 0.4089], ["H", "2i", 0.1728, 0.7056, 0.267], ["H", "2i", 0.2333, 0.8957, 0.8076], ["H", "2i", 0.2551, 0.7931, 0.3514], ["H", "2i", 0.2688, 0.3339, 0.7367], ["H", "2i", 0.2736, 0.5458, 0.0644], ["H", "2i", 0.291, 0.4432, 0.8181], ["H", "2i", 0.2962, 0.954, 0.1232], ["H", "2i", 0.3168, 0.0873, 0.4698], ["H", "2i", 0.3765, 0.6526, 0.9445], ["H", "2i", 0.4777, 0.369, 0.7682], ["O", "2i", 0.01, 0.1198, 0.712], ["O", "2i", 0.3446, 0.202, 0.9156], ["O", "2i", 0.4062, 0.319, 0.1811], ["O", "2i", 0.4297, 0.9064, 0.6873], ["N", "2i", 0.0368, 0.2901, 0.956], ["N", "2i", 0.1294, 0.8793, 0.8558], ["N", "2i", 0.2748, 0.634, 0.9947], ["Cl", "2i", 0.0595, 0.2548, 0.359], ["Cl", "2i", 0.3894, 0.3433, 0.4647]]}}, "measured": ["Measured at an unlisted temperature: a = 6.850 Å, b = 8.667 Å, c = 11.255 Å, α = 67.48°, β = 87.32° and γ = 85.97° (Lin and Liu, Acta Crystallographica E, 2012; COD 2235148). The relaxed volume is 7.2% smaller. In the measured cell, the relaxed fractional coordinates put every atom but H within 0.25 Å of its measured place, and every H within 0.42 Å. A measured place of H is often rough, above all where it was found with X-rays, which hardly see H and put it too near the atom that it is bonded to."], "notes_on_the_results": {"notes": ["DFT reaches this structure both by itself and after a learned potential has taken the relaxation's first steps. No distortion of lower symmetry was looked for, except any that an order of spins or orbitals brings, so the crystal may be unstable against one.", "Its volume ends 7% smaller than in the measured structure from which it began. The calculation leaves out thermal and zero-point expansion.", "The strongest bonds, judged by their lengths, form separate C₆H₁₀O₂N₃ and C₂HO₂Cl₂ groups, and the shortest contact between those is H–O at 1.63 Å. Between atoms other than H it is O–N at 2.68 Å.", "No moments survive from a start with parallel spins.", "The band gap is indirect, from the zone-boundary point k = (0.5, 0, 0.5) to the zone-boundary point k = (0.5, 0.5, 0.5). The least direct gap lies at the zone-boundary point k = (0.5, 0, 0.5). Here k is in the reciprocal axes of the conventional cell."]}, "run_times": {"relaxation_and_ground_state": ["The learned potential PET-MAD, first guess at the structure, which DFT may not use (56 atoms): 45 s on 4 vCPUs (AMD EPYC).", "r²SCAN+rVV10 single point, 2 runs (56 atoms, 18 k-points, spin-polarised): 9 to 20 s each on 16 vCPUs.", "r²SCAN+rVV10 relaxation, 5 runs (56 atoms): from 13 s (24 k-points, 2 steps) to 48 s (72 k-points, 2 steps) on 16 vCPUs, summing to 2.5 min.", "r²SCAN+rVV10 single point with band energies, 3 runs (56 atoms, 24 k-points): from 15 s (bands at 15 k-points) to 26 s (bands at 53 k-points) on 16 vCPUs, summing to 57 s.", "Together these used 66 vCPU-minutes."]}}